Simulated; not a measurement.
{"formula": "CsSm(CO3)2", "space_group": "C2/c", "property": "point defect", "of": {"defect": "interstitial Cs"}, "method": {"name": "HSE06 supercell at one k-point, with the atoms held where r²SCAN left them after a search in PBEsol, and corrected for its size", "program": "VASP 6.6.1, with our DFT code for the band gap and the permittivities, and pydefect 0.10.1 for the correction"}, "notes": ["Charges from +1 to −1 were calculated, in a supercell of 80 atoms whose images lie 9.5 Å apart. There, at one mean-value k-point, away from Γ, VASP relaxed seven defect structures with PBEsol, and then, with r²SCAN, the best at each charge that the defect held. A relaxation stops, often at its first step in the second functional, once it is predicted to gain under 4 meV more in the first or 8 meV in the second, and that gain is counted. One that runs out of steps may have up to 50 meV left. The size correction (after Kumagai and Oba) uses a static permittivity of 7.7 to 8.0 by axis.", "Only its likeliest places were calculated, so a lower one may have been missed. Only the nearest neighbours are listed, so longer bonds may be left out.", "The remaining notes are on the crystal's structure and ground state.", "Sm is calculated as trivalent, with its 4f electrons held in the core, so their moment and levels are left out. Its PAW file is pslibrary's, regenerated with an added f projector that was set by agreement with VASP.", "Sm's empty 4f level may really lie below the conduction band, and narrow the gap.", "The gap in r²SCAN is usually too narrow, unless a real 4f level lies inside it."], "caution": "Some of these results are doubtful; see the notes after them.", "structure": {"cell": {"a": 9.132, "b": 9.396, "c": 7.411, "beta": 111.13}, "sites": [["Cs", "4e", 0, 0.1, 0.25], ["Sm", "4e", 0, 0.5951, 0.25], ["C", "8f", 0.2207, 0.3739, 0.2401], ["O", "8f", 0.0855, 0.3811, 0.0971], ["O", "8f", 0.1779, 0.2202, 0.753], ["O", "8f", 0.2438, 0.4671, 0.3742]], "relaxed_in": "r²SCAN", "starting_structure": "a calculated one from the Alexandria database"}, "values": {"host_band_gap_eV": 6.05, "stable_charges": [1, 0], "further_charges_may_be_stable": true, "transition_levels": [{"charges": "+1/0", "above_valence_band_eV": null, "below_conduction_band_eV": null}]}, "ground_state": {"method": "r²SCAN", "program": "our DFT code", "energy_above_hull_meV_per_atom": 13, "magnetic_order_without_4f_moments": "none"}, "notes_on_the_results": {"notes": ["VASP then ran HSE06 on two of the defect's structures and on the perfect cell, with the atoms held. Those are the states that were stable in r²SCAN or might become so, and the hybrid hasn't tested any other charge. The valence-band top is the perfect cell's highest level, moved by r²SCAN's step from its k-point to the true top, and the gap of 6.0 eV is HSE06's by our DFT code. The 4f electrons of Sm are held in the core, so any band edge, level or trapping that they would bring is left out.", "As the Fermi level rises through the gap, the defect's charge goes from +1 to 0. (+1/0) isn't settled: at a charge of 0, the study in r²SCAN, with self-interaction taken out, traps its electron, and the hybrid binds it less than that study does, and by under 0.6 eV if at all, on a structure from that study. It isn't known whether the defect can turn negative.", "Counting from the valence-band top, the study from r²SCAN's energies, in the same gap, has (+1/0) at 4.59 eV. That study's energy at a charge of 0 isn't plain r²SCAN's, whose self-interaction tends to spread a carrier. The trapped electron's energy is taken from its orbital, as calculated in the same structure without that carrier. Not all of that study's levels are settled.", "At a charge of +1, it has 7 O at 2.73 to 3.21 Å, 3 C at 3.07 to 3.19 Å and 2 Cs at 3.25 to 3.33 Å, and one Cs atom has moved 1.5 Å away from it.", "With self-interaction taken out, the study in r²SCAN traps an electron 1.45 eV from the conduction-band bottom, at a charge of 0. Methods can differ by half an eV or more on such a carrier, even on one structure.", "These further numbers aren't settled. A state at a charge of 0 isn't counted, since a carrier is bound less than in r²SCAN with its self-interaction taken out. If it is counted, then by HSE06's own states, at +1 and 0, (+1/0) lies 0.52 eV below the conduction-band bottom.", "No starting structure put a second electron into the first one's distortion, so a state with two may lie lower than any here, which would deepen its level or add one.", "HSE06 often makes so wide a gap too narrow, by a few tenths of an eV or, in the widest, by over 2 eV, so levels may lie further from one edge or both than is given, and one just inside the true gap may be missed.", "The remaining notes are on the crystal's structure and ground state.", "The crystal lies 13 meV per atom above another structure of this formula, one built by analogy with a form of CsPrC₂O₆, in space group P-1."], "on_the_method": {"known_error": "This sort of defect wasn't checked systematically, but donors' levels deeper than 0.1 eV were 0.3 eV from measured ones on average, and anion vacancies' 0.5 eV."}}, "run_times": {"this_property": ["Our DFT code, r²SCAN single point (20 atoms, 36 k-points): 16 s on 4 vCPUs (Intel Xeon).", "Our DFT code, HSE06 single point with band energies (20 atoms, 18 k-points, bands at 1 k-point): 37 s on 16 vCPUs (AMD EPYC).", "Our DFT code, r²SCAN single point with band energies (20 atoms, 63 k-points, bands at 4 k-points): 33 s on 4 vCPUs (Intel Xeon).", "Our DFT code, r²SCAN DFPT Γ-point phonons, permittivity and Born charges with their ground state (20 atoms, 36 k-points): 3.6 min on 16 vCPUs (AMD EPYC).", "pydefect, finite-size charge corrections, 17 runs: 2 to 4 s each on 4 vCPUs, summing to 48 s.", "Its runs, timed or not, include those on the perfect crystal, and the semilocal search for the defect's structures."]}}